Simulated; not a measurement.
{"formula": "Sc5Rh4Si6", "space_group": "Immm", "property": "electric field gradients and quadrupole couplings", "method": {"name": "r²SCAN", "program": "dft", "known_error": "In our tests on 74 crystals, 83 quadrupole couplings of various elements lay typically 10% from the measured ones, and within 25% four times in five, though small ones can be far off."}, "notes": ["The gradients are for atoms at rest. Vzz is the tensor's principal value of largest size. A coupling is the size of eQVzz/h, for the isotope's tabulated quadrupole moment Q (Stone, IAEA, INDC(NDS)-0833, 2021). A site's number counts its element's sites in the structure's order."], "caution": "Some of these results are doubtful; see the notes after them.", "structure": {"cell": {"a": 3.996, "b": 9.263, "c": 13.247}, "sites": [["Sc", "2a", 0, 0, 0], ["Sc", "4h", 0, 0.1728, 0.5], ["Sc", "4i", 0, 0, 0.274], ["Rh", "8l", 0, 0.2662, 0.1704], ["Si", "4j", 0.5, 0, 0.4112], ["Si", "8l", 0, 0.366, 0.3466]], "relaxed_in": "r²SCAN", "starting_structure": "a calculated one, made by putting other elements into a structure from the Materials Project or the Crystallography Open Database and relaxing it with the learned potential PET-OMat"}, "values": {"sites": {"Sc1": {"Vzz_1e21_V_per_m2": 0.24, "asymmetry": 0.5, "Vzz_axis": "along c", "isotope": "45Sc", "quadrupole_coupling_size_MHz": 1.3, "highest_NQR_line_MHz": 0.272}, "Sc2": {"Vzz_1e21_V_per_m2": -1.47, "asymmetry": 0.51, "Vzz_axis": "along c", "isotope": "45Sc", "quadrupole_coupling_size_MHz": 7.84, "highest_NQR_line_MHz": 1.63}, "Sc3": {"Vzz_1e21_V_per_m2": -1.92, "asymmetry": 0.21, "Vzz_axis": "along b", "isotope": "45Sc", "quadrupole_coupling_size_MHz": 10.2, "highest_NQR_line_MHz": 2.18}, "Rh": {"Vzz_1e21_V_per_m2": -4.99, "asymmetry": 0.87}, "Si1": {"Vzz_1e21_V_per_m2": 1.4, "asymmetry": 0.29}, "Si2": {"Vzz_1e21_V_per_m2": -2.41, "asymmetry": 0.78}}}, "ground_state": {"method": "r²SCAN", "program": "dft", "energy_above_hull_meV_per_atom": 8, "magnetic_order": "none"}, "notes_on_the_results": {"notes": ["At Rh, Si1 and Si2, a coarser mesh of k-points may change the gradient by up to a quarter, or by 0.04 × 10²¹ V/m² where it is small.", "Where the asymmetry is near 1, Vzz's sign and axis say little."]}, "run_times": {"this_property": ["r²SCAN single point with electric field gradients, 2 runs (15 atoms): 12 s (432 k-points) and 16 s (864 k-points) on 16 vCPUs (AMD EPYC)."]}}